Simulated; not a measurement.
{"formula": "AgIn(SeO4)2", "space_group": "R-3", "property": "dielectric response", "method": {"name": "r²SCAN perturbation theory, at 0 K", "program": "dft"}, "notes": ["The indices and the reflectance, at normal incidence, hold well below the gap and above the vibrations, and the polarisability is by Clausius and Mossotti's relation. A single permittivity is a mean over directions, and the single index and the reflectance follow from the mean electronic permittivity. The principal indices are listed lowest first, and the birefringence is their spread.", "Tensors have x along a and y in the plane of a and b, and a Born tensor is that of the atom at its site's listed position, with a row for each direction of the field. An element's sites are numbered in the structure's order.", "The listed frequencies are harmonic, at Γ and transverse, with each degenerate set given once, and a negative one is imaginary. Stability away from Γ wasn't calculated.", "The remaining notes are on the crystal's structure and ground state.", "r²SCAN puts Cu's and Ag's filled d levels too high, so such a compound's gap is typically 0.8 to 1.5 eV too narrow, and can close."], "caution": "Some of these results are doubtful; see the notes after them.", "values": {"static_permittivity": null, "electronic_permittivity": 3.4, "ionic_permittivity": null, "refractive_index": 1.84, "principal_refractive_indices": [1.834, 1.849, 1.849], "birefringence": 0.015, "reflectance_below_the_gap": 0.088, "electronic_polarisability_Å3_per_formula_unit": 16.9, "static_permittivity_tensor": null, "electronic_permittivity_tensor": [[3.42, 0, 0], [0, 3.42, 0], [0, 0, 3.36]], "born_charges_e": [{"site": "Ag", "mean": 1.5, "tensor": [[1.58, 0.05, 0], [-0.05, 1.58, 0], [0, 0, 1.34]]}, {"site": "In", "mean": 3.75, "tensor": [[3.72, -0.68, 0], [0.68, 3.72, 0], [0, 0, 3.83]]}, {"site": "Se", "mean": 3.61, "tensor": [[3.66, 0.49, 0], [-0.49, 3.66, 0], [0, 0, 3.49]]}, {"site": "O1", "mean": -1.33, "tensor": [[-1.15, -0.04, 0], [0.04, -1.15, 0], [0, 0, -1.7]]}, {"site": "O2", "mean": -1.63, "tensor": [[-1.23, 0.2, -0.02], [0.3, -2.21, 0.7], [-0.02, 0.62, -1.46]]}], "infrared_active_frequencies_cm-1": [-26, 40, 82, 162, 184, 313, 318, 389, 450, 827, 838, 921], "permittivity_that_each_adds": null, "other_optical_frequencies_cm-1": [122, 155, 175, 309, 345, 418, 440, 806, 861, 952], "highest_polar_longitudinal_frequency_cm-1": 960}, "structure": {"cell": {"a": 5.011, "c": 22.029}, "sites": [["Ag", "3a", 0, 0, 0], ["In", "3b", 0, 0, 0.5], ["Se", "6c", 0, 0, 0.2508], ["O", "6c", 0, 0, 0.3241], ["O", "18f", -0.001, 0.3107, 0.225]], "relaxed_in": "r²SCAN", "starting_structure": "a calculated one from the Alexandria database"}, "ground_state": {"method": "r²SCAN", "program": "dft", "energy_above_hull_meV_per_atom": 27, "magnetic_order": "none"}, "notes_on_the_results": {"notes": ["The static permittivity is too unsure to count as a result. A vibration at Γ is imaginary, at 26i cm⁻¹, so in r²SCAN the crystal would distort, unless zero-point motion or heat holds it. The ions' response holds only at a minimum. From the electrons and the real vibrations alone, the static permittivity would be 8.03 in the plane of a and b and 13.7 along c, with a mean of 9.93. That leaves out a polar vibration that came out imaginary or at zero, so a real crystal's value may be far higher for a field along that vibration's dipole.", "The lowest optical vibration's kinetic energy is 68% Ag and 20% O, and the highest one's 78% O and 22% Se.", "By site, the lowest vibration's kinetic energy is 68% Ag and 14% O1.", "The structure's symmetry forbids piezoelectricity."], "on_the_method": {"known_error": "In our tests against measurements, in r²SCAN, electronic permittivities under 5, in transition metals' compounds, were typically 10% off (4 crystals)."}}, "run_times": {"this_property": ["r²SCAN DFPT Γ-point phonons, permittivity and Born charges with their ground state (12 atoms, 81 k-points, further k-points of its own for the field's response): 42 s on 16 vCPUs (Intel Xeon)."]}}